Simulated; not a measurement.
{"formula": "Cs4RbCl5", "space_group": "I4/mmm", "property": "spin–orbit splittings at the band edges", "method": {"name": "r²SCAN with spin–orbit coupling", "program": "dft", "known_error": "In our tests on 11 semiconductors with no atom heavier than tellurium, r²SCAN's split-off energies were typically 5% under the measured ones (in Carrier and Wei, arXiv:cond-mat/0403409), while its gaps are usually too narrow, and its spin splittings have had only one test against measurement (Sakano et al., arXiv:1205.3005)."}, "notes": ["The bands, and so the gap, were made self-consistent with spin–orbit coupling, with no atom moved.", "The crystal has an inversion, which with time reversal keeps every level twofold, so no band's spins are split.", "Coordinates of k are in the reciprocal axes of the conventional cell.", "The remaining notes are on the crystal's structure and ground state.", "The gap of a halide in r²SCAN+rVV10 is typically 25 to 35% too narrow, by our tests."], "values": {"r²SCAN_gap_without_the_coupling_eV": 5.52, "r²SCAN_gap_with_the_coupling_eV": 5.47, "valence_top_at": "zone-boundary point k = (0.5, 0.5, 0)", "conduction_bottom_at": "Γ", "valence_spin_splitting_meV": 0, "valence_spin_splitting_coefficient_α_eV_Å": 0, "conduction_spin_splitting_meV": 0, "conduction_spin_splitting_coefficient_α_eV_Å": 0}, "structure": {"cell": {"a": 4.853, "c": 34.242}, "sites": [["Cs", "4e", 0, 0, 0.1986], ["Cs", "4e", 0, 0, 0.4009], ["Rb", "2a", 0, 0, 0], ["Cl", "2b", 0, 0, 0.5], ["Cl", "4e", 0, 0, 0.0964], ["Cl", "4e", 0, 0, 0.2996]], "relaxed_in": "r²SCAN+rVV10", "starting_structure": "a calculated one from the Alexandria database"}, "ground_state": {"method": "r²SCAN+rVV10", "program": "dft", "energy_above_hull_meV_per_atom": 38, "magnetic_order": "none"}, "notes_on_the_results": {"notes": ["Without the coupling, neither edge is a threefold level that lies clear of the other bands, so no split-off energy is given."]}, "run_times": {"this_property": ["r²SCAN single point, 2 runs (10 atoms): 8 s (25 k-points) and 32 s (128 k-points) on 4 vCPUs (Intel Xeon).", "r²SCAN single point with band energies, 4 runs (10 atoms, 25 k-points): from 11 s (bands at 8 k-points) to 40 s (bands at 31 k-points) on 4 vCPUs (Intel Xeon), summing to 87 s.", "r²SCAN+SOC single point with band energies (10 atoms, 25 k-points, with a search for the band edges over many further k-points): 11 s on 16 vCPUs (Intel Xeon).", "Together these used 11 vCPU-minutes."]}}